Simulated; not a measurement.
{"material": "amorphous Al₈₀Si₁₂B₈ oxynitride with 27% N", "nominal_atomic_percent": {"Al": 33.69, "B": 3.37, "N": 15.63, "O": 42.26, "Si": 5.05}, "how_its_cells_were_made": "The learned potential PET-MAD-S 1.6 cooled 6 melts of about 101 atoms (starting temperature 3500 to 4000 K) at 96 to 110 K/ps, with its pressure corrected to DFT's, to 45% of their starting temperature, and then to 300 K in a few ps. VASP, in r²SCAN+rVV10 without spin, then relaxed each glass's atoms and volume at 0 K. Springs kept the hot anions from pairing. So fast a quench leaves more disorder than a real glass has, and the composition may really crystallise or unmix.", "caution": "Some of these results are doubtful; see the notes after them.", "cell": "Number 3 of 6. One cell's values scatter about the glass's.", "atoms_in_the_cell": {"Al": 34, "B": 4, "N": 16, "O": 43, "Si": 5}, "structure": {"method": "A learned potential's quench, last relaxed in r²SCAN+rVV10 by our DFT code.", "cubic_cell_side_angstrom": 10.364, "positions_angstrom": {"Al": [[5.71, 5.99, 3.17], [9.3, 4.23, 6.09], [9.14, 8.89, 7.46], [6.75, 4.54, 7.63], [7.67, 1.58, 6.63], [3.81, 7.8, 5.34], [5.4, 0.37, 4.38], [5.94, 10.07, 9.36], [8.78, 6.86, 2.58], [5.61, 7.14, 7.74], [2.3, 4.32, 1.26], [3.76, 4.22, 6.98], [3.35, 1.21, 8.01], [3.07, 7.15, 2.28], [6.36, 9.43, 6.4], [3.5, 2.28, 5.09], [9.96, 1.56, 4.66], [3.18, 6.71, 8.52], [5.85, 7.03, 0.47], [0.27, 4.73, 3.35], [5.28, 9.18, 1.88], [4.03, 1.72, 2.06], [7.86, 6.7, 5.5], [9.67, 4.53, 0.44], [0.7, 8.63, 9.28], [2.83, 5.46, 4.45], [0.43, 7.3, 5.26], [1.45, 10.19, 6.6], [7.65, 3.98, 1.99], [2.17, 9.67, 1.14], [7.78, 0.83, 2.7], [8.14, 8.94, 0.36], [0.95, 5.2, 8.69], [0.39, 2.34, 7.75]], "B": [[5.98, 2.97, 3.57], [8.11, 6.28, 9.52], [1.38, 2.46, 2.71], [0.94, 1.02, 9.43]], "N": [[1.08, 9.93, 2.62], [2.01, 5.45, 2.78], [1.29, 10.14, 10.05], [5.13, 2.56, 0.92], [1.85, 1.88, 8.7], [6.29, 8.99, 0.38], [9.26, 5.12, 2.14], [7.24, 2.54, 3.03], [4.8, 2.03, 3.79], [9.88, 1.48, 9.15], [4.92, 7.36, 2.06], [6.3, 5.16, 1.33], [7.04, 1.21, 9.48], [9.07, 0.16, 3.84], [0.39, 2.83, 3.54], [2.39, 2.54, 1.86]], "O": [[2.3, 7.94, 0.97], [3.92, 7.44, 7.08], [1.12, 9.16, 5.19], [5.83, 9.02, 8.02], [4.37, 6.34, 4.42], [8.52, 0.47, 1.03], [7.42, 6.67, 3.73], [2.07, 6.73, 5.43], [9.15, 8.62, 9.26], [7.42, 2.97, 7.59], [3.07, 10.18, 7.08], [4.98, 9.21, 5.18], [7.83, 5.13, 6.24], [2.69, 0.76, 4.52], [1.41, 6.99, 8.89], [8.09, 10.15, 6.92], [3.72, 4.91, 0.51], [6.28, 0.84, 5.82], [5.67, 3.78, 9.28], [7.15, 6.12, 8.55], [6.3, 10.17, 2.96], [1.0, 4.46, 0.01], [10.14, 5.34, 4.94], [5.22, 5.19, 7.08], [2.66, 5.02, 8.1], [4.65, 0.99, 9.16], [4.76, 6.86, 9.37], [8.54, 3.14, 0.5], [0.1, 4.09, 7.47], [6.66, 7.63, 6.3], [9.3, 7.54, 6.26], [0.48, 9.2, 7.61], [10.04, 7.7, 3.68], [0.59, 1.34, 6.2], [3.82, 10.31, 1.71], [2.95, 3.97, 5.33], [9.0, 8.51, 1.84], [7.78, 6.98, 0.3], [9.32, 5.6, 9.44], [5.74, 4.3, 3.78], [8.86, 2.55, 5.63], [3.98, 2.44, 6.85], [3.03, 8.45, 3.71]], "Si": [[9.92, 9.31, 3.03], [2.06, 9.73, 3.95], [8.55, 1.58, 10.14], [5.7, 2.16, 9.75], [5.17, 4.22, 0.53]]}}, "density": {"method": "The volume that VASP's r²SCAN+rVV10 gave after the learned potential's quench.", "known_error": "It was 4% from the measured density (root mean square) in 45 oxide glasses and dense films.", "g_per_cm3": 3.0}, "thermal_conductivity": {"method": "Calculated by the harmonic theory of Allen and Feldman, in r²SCAN+rVV10 without spin, by our plane-wave PAW DFT code. That relaxed the cell's atoms again at its volume, to 0.003 eV/Å, and found its force constants by perturbation theory, at 500 eV and Γ. They were interpolated to 4×4×4 wavevectors, with the long-ranged forces of the Born charges. A mode's diffusivity sums its couplings to the others by the heat flux, and we gave that sum's delta function a Gaussian's standard deviation of 1.6 meV, which is four spacings of the lower half of the modes. The modes have Bose–Einstein statistics, and the structure is frozen at every temperature. Anharmonicity, the long free paths of sound waves, any electrons' heat and a film's interfaces are left out.", "known_error": "It usually reads low, and it failed its check on films. For about 55 bulk oxide glasses at room temperature, it gave a median 0.8 of the measured value, and 0.65 to 1.1 for eight in ten. About a quarter of those were measured as diffusivities, which we multiplied by our own heat capacities. For 19 oxide and nitride films the median was 0.8 too, but that range was 0.5 to 1.6, and it predicted the changes between one laboratory's films no better than assuming none. In–Zn and In–Ga–Zn oxides read 0.45 to 0.75, and no oxide of Hf or Zr could be checked. Other temperatures are nearly unchecked, and the cold values can be much lower still, as Si₃N₄'s was at 100 K.", "at_300_k_w_per_m_k": 1.41, "along_x_y_and_z_at_300_k_w_per_m_k": [1.41, 1.5, 1.32], "by_temperature_w_per_m_k": {"100 K": 0.559, "150 K": 0.876, "200 K": 1.11, "250 K": 1.29, "300 K": 1.41, "400 K": 1.58, "500 K": 1.67, "600 K": 1.73}}, "dielectric_response": {"method": "Perturbation theory in r²SCAN+rVV10 by our DFT code, on a shifted 2×2×2 mesh, with the ions' part from the harmonic modes at Γ. One soft mode can dominate that part in a cell.", "known_error": "These weren't themselves checked against measurements. In 356 oxide cells both constants were a median 2% above those of a method in VASP, whose static constant erred by about 25% against measured oxides. That one was 1.6 to 1.8 times too high for five of nine films with much La or Zr, and only 0.4 to 0.6 of the four highest measured constants, those of Nb₂O₅, SrTa₂O₆, LaLuO₃ and a bismuth borate.", "electronic_dielectric_constant": 3.13, "static_dielectric_constant": 8.79, "mean_born_charges_e": {"Al": 2.76, "B": 1.89, "N": -2.15, "O": -1.91, "Si": 3.04}}, "notes_on_the_results": {"caution": ["In this cell, as last relaxed in r²SCAN+rVV10 by our DFT code, boron has only two neighbours within 2 Å at 1 of 4 sites. The learned potential's fast quench often leaves such atoms, which a real glass needn't have. In r²SCAN+rVV10, cells with them typically have a harmonic mode at 1,800 to 2,100 cm⁻¹, which cells without them lack."]}, "run_times": ["r²SCAN+rVV10 relaxation, perturbation theory with a field and Allen–Feldman sums in our DFT code (102 atoms): 312 s on 16 vCPUs (AMD EPYC)."]}